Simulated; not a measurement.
{"property": "migration barrier of a dopant or an impurity", "host": "TiN", "host_structure": "rock-salt", "guest": "Ag", "defect": "Ag on a site of Ti, paired with a vacancy of Ti", "definition": "The highest point of the lowest path that was found on which the guest can travel without end in at least one direction, counted from the defect's lowest form (a form is a relaxed local minimum). As for diffusion in equilibrium, the path needn't pass through that form, though a guest that starts there has to get out of it first. Only paths on which the vacancy stays within 4.3 Å of the guest's site count, so the path has any way that the vacancy needs round the guest as well as their exchange. At most one host atom may be on a site of another element, and it has to stay near the guest. It leaves out the energy to form the vacancy.", "method": "Plane-wave PAW DFT in our DFT code, on the host's r²SCAN lattice, with the supercell fixed and all atoms free. Forms were relaxed from many starts and joined by climbing-image elastic bands, in r²SCAN at 420 eV, in 128 sites with 2×2×2 k-points. In all it took 11 relaxations and 11 bands in r²SCAN. r²SCAN's barrier is from single points on the deciding structures, at 520 eV with 4×4×4 k-points. It has no spin polarisation. There is no zero-point, thermal, spin–orbit or added dispersion term.", "known_errors": "r²SCAN missed 10 measured activation energies of solutes in Cu and Al by 0.23 eV on average (at worst 0.56 too low). No other host was checked. The search can miss a lower form or path. A second one, with other random starts and twice the effort, moved 3 of 97 barriers by over 0.1 eV. VASP, on the same structures, came within 0.02 eV of 18 r²SCAN barriers of closed-shell defects in hosts with a gap, on average, and 0.11 at worst.", "migration_barrier_eV": {"r2SCAN": 3.33}, "r2SCAN_barrier_is_for_travel": "in all three dimensions", "highest_hop_in_which_the_guest_moves": {"top_over_the_lowest_form_eV": {"r2SCAN": 0.56}, "top_over_its_own_lower_end_in_r2SCAN_as_relaxed_eV": 0.59}, "directions": {"about": "These are r²SCAN's as relaxed, and those by extent count from form A. Directions and planes are in the conventional cell, and stand for their equivalents, which together may span more dimensions than one path does. All but the lowest had a lighter search, and so are upper bounds.", "r2SCAN_barriers_by_extent_of_travel_eV": {"in all three dimensions": 3.33}}, "path": {"about": "Structures and energies here are r²SCAN's as relaxed, before the final single points, and energies count from form A. A letter stands for all of a form's copies by symmetry, and a hop may be taken either way. Up to five of the lowest forms are listed, with those on the path. Other atoms than those named may lie well off their sites.", "forms": {"A": {"r2SCAN_energy_eV": 0.0, "is": "Ag 0.4 Å from a site of Ti, with a site of Ti empty 3.0 Å from its own. Nearest to the guest are 4 N at 2.12 to 2.29 Å and 2 N at 2.51 Å."}, "B": {"r2SCAN_energy_eV": 0.06, "is": "Ag on a site of Ti, with a site of Ti empty 4.2 Å from its own. Nearest to the guest are 6 N at 2.19 to 2.37 Å."}, "C": {"r2SCAN_energy_eV": 3.79, "is": "Ag 0.9 Å from a site of Ti, with a site of Ti empty 3.0 Å from its own. Nearest to the guest are 5 N at 2.28 to 2.52 Å and 3 Ti at 2.61 to 2.73 Å."}, "D": {"r2SCAN_energy_eV": 4.02, "is": "Ag 0.9 Å from a site of N, with a site of Ti empty 2.1 Å from its own, and a host atom on another element's site. Nearest to the guest are 1 N at 2.18 Å, 4 N at 2.51 to 2.69 Å and 3 Ti at 2.51 to 2.57 Å."}}, "hops": [{"hop": 1, "between": ["A", "A"], "largest_moves": "Ag by 2.2 Å", "r2SCAN_energies_along_it_eV": [0.0, 0.14, 0.46, 0.59, 0.45, 0.14, 0.01]}, {"hop": 2, "between": ["A", "A"], "largest_moves": "Ti by 2.9 Å", "r2SCAN_energies_along_it_eV": [0.0, 0.35, 1.62, 3.08, 3.33, 3.15, 1.96, 0.82, 0.16, -0.01], "is_the_highest": true}], "a_sequence_of_hops_that_repeats": [1, 2], "at_the_highest_saddle": "Nearest to the guest are 3 N at 2.10 to 2.17 Å, 3 N at 2.38 to 2.60 Å and 1 Ti at 2.48 Å."}, "r2SCAN_as_relaxed_by_sites_in_the_supercell_eV": {"128": 3.33}, "structures": {"about": "The cells are the host's r²SCAN ones. The atoms are those within 4.5 Å of the guest, in Å from it, as r²SCAN relaxed them. The saddle needn't lie beside the lowest form.", "space_group": "Fm-3m (225)", "conventional_cell_ang": [[4.233, 0.0, 0.0], [0.0, 4.233, 0.0], [0.0, 0.0, 4.233]], "supercell_ang": [[0.0, 8.465, 8.465], [8.465, 0.0, 8.465], [8.465, 8.465, 0.0]], "lowest_form": ["Ag 0.00 0.00 0.00", "N -0.42 2.08 0.01", "N 2.08 -0.42 0.01", "N -0.28 -0.28 -2.25", "N -0.28 -0.28 2.26", "N -0.28 -2.49 0.01", "N -2.49 -0.28 0.01", "Ti -0.23 1.87 -2.09", "Ti 1.87 -0.23 -2.09", "Ti -0.23 1.86 2.10", "Ti 1.86 -0.23 2.10", "Ti -2.40 1.83 0.01", "Ti 1.83 -2.40 0.01", "Ti -2.37 -0.27 -2.09", "Ti -0.27 -2.37 -2.09", "Ti -2.37 -0.27 2.11", "Ti -0.27 -2.37 2.11", "Ti -2.36 -2.36 0.01", "N 1.84 1.84 -2.16", "N 1.84 1.84 2.17", "N -2.38 1.85 -2.11", "N 1.85 -2.38 -2.11", "N -2.38 1.85 2.12", "N 1.85 -2.38 2.12", "N -2.38 -2.38 -2.11", "N -2.38 -2.38 2.12", "Ti 3.99 -0.20 0.00", "Ti -0.20 3.99 0.00", "Ti -0.26 -0.26 -4.28", "Ti -0.26 -0.26 4.29", "N 1.86 4.05 0.01", "N 4.05 1.86 0.01"], "highest_saddle": ["Ag 0.00 0.00 0.00", "N 0.21 -2.08 -0.19", "N -2.13 0.30 -0.19", "N 0.21 0.31 2.14", "N 0.33 0.35 -2.33", "N 2.37 0.33 -0.28", "Ti 1.26 1.82 -1.12", "N 0.01 2.60 0.01", "Ti -1.97 -1.89 -0.17", "Ti 0.20 -1.89 1.99", "Ti -1.96 0.28 1.98", "Ti 0.21 -1.86 -2.29", "Ti -1.88 0.34 -2.28", "Ti 2.33 -1.86 -0.18", "Ti 2.30 0.33 1.91", "Ti -1.97 2.41 -0.20", "Ti 0.21 2.40 1.99", "N -1.92 -1.85 1.94", "Ti 2.45 0.12 -2.44", "N -1.90 -1.82 -2.27", "N 2.30 -1.82 1.93", "N -1.93 2.39 1.96", "N 2.33 -1.89 -2.31", "N -1.99 2.39 -2.28", "N 2.30 2.39 2.00", "Ti 0.21 -4.04 -0.18", "Ti -4.11 0.28 -0.17", "Ti 0.20 0.28 4.13", "N 2.46 2.41 -2.44", "Ti 0.21 0.35 -4.39", "N -1.94 -3.98 -0.17", "N 0.19 -3.98 1.96", "Ti 4.43 0.34 -0.18", "N -4.05 -1.86 -0.18", "N 0.20 -1.86 4.07", "N -4.04 0.27 1.93", "N -1.91 0.27 4.07"]}, "warnings_in_any_run_including_those_set_aside": {"cutoff_below_recommended": "The cutoff of 420 eV is below the recommended 500 eV.", "neb_end_point": "The last end point has a residual force of 0.0924 eV/Å, so the barrier from this end point is underestimated."}, "run_times": ["a stretch of the search, which is many r²SCAN relaxations and elastic bands, in our DFT code, 3 runs (127 atoms): 652 to 6,810 s each on 16 vCPUs (AMD EPYC).", "r²SCAN single point, at the higher cutoff and on the finer mesh, in our DFT code, 4 runs (127 atoms): 374 to 471 s each on 16 vCPUs (AMD EPYC)."]}